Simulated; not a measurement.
{"material": "amorphous Si₆₀C₄₀ at 2.644 g/cm³", "nominal_atomic_percent": {"C": 40.0, "Si": 60.0}, "how_its_cells_were_made": "Learned potentials (NEPs) cooled 6 melts of about 100 atoms (starting temperature 3400 to 3800 K) at 30 to 510 K/ps, at the stated density. Of several coolings of each, the amorphous one of lowest energy was annealed by the learned potential PET-MAD. The amorphous ones were 5 from the NEP fitted to PBEsol. VASP, in r²SCAN+rVV10 without spin, then relaxed each glass's atoms at 0 K. Springs hindered gas molecules from forming while it was hot. The density is an input. So fast a quench leaves far more dangling bonds than a real film has, and the composition may really crystallise or unmix.", "remarks": ["Some of these results are doubtful; see the notes after them."], "cell": "Number 4 of 5. One cell's values scatter about the glass's.", "atoms_in_the_cell": {"C": 40, "Si": 60}, "structure": {"method": "A learned potential's quench, last relaxed in r²SCAN+rVV10 by our DFT code.", "cubic_cell_side_angstrom": 11.079, "positions_angstrom": {"C": [[1.31, 9.42, 0.24], [3.61, 8.09, 4.07], [9.92, 0.5, 8.98], [0.71, 0.24, 5.33], [7.73, 3.1, 5.53], [4.24, 7.11, 6.94], [6.31, 10.25, 11.04], [2.06, 2.93, 4.4], [5.74, 2.64, 10.86], [5.02, 0.91, 8.36], [1.75, 3.7, 1.31], [10.74, 3.98, 5.33], [3.69, 10.14, 6.25], [1.88, 5.2, 7.65], [1.63, 6.84, 2.15], [3.53, 0.31, 0.28], [2.18, 5.95, 4.76], [0.84, 0.9, 2.19], [4.17, 8.46, 1.26], [3.35, 3.0, 9.5], [0.35, 9.13, 3.24], [4.32, 5.41, 2.4], [0.92, 2.39, 7.55], [6.61, 2.52, 0.82], [3.83, 9.16, 9.32], [0.95, 1.45, 10.37], [6.7, 8.04, 8.63], [6.33, 7.92, 5.4], [9.78, 2.67, 0.69], [9.3, 10.52, 1.85], [3.27, 10.84, 3.36], [9.0, 2.32, 3.19], [0.67, 7.51, 9.03], [2.79, 6.27, 10.83], [6.28, 9.76, 2.99], [10.0, 7.52, 0.94], [1.75, 10.49, 8.21], [0.56, 4.38, 10.01], [1.36, 8.13, 6.08], [7.06, 6.9, 2.33]], "Si": [[1.8, 9.06, 9.46], [9.43, 9.8, 9.29], [10.83, 9.16, 1.4], [2.0, 2.37, 2.57], [3.69, 10.59, 8.06], [6.6, 10.99, 7.71], [4.11, 0.37, 4.98], [8.11, 1.49, 4.61], [1.09, 4.58, 4.27], [9.91, 10.92, 5.53], [0.75, 0.87, 8.62], [10.06, 1.27, 2.02], [5.48, 6.2, 5.78], [9.36, 9.09, 7.02], [7.09, 8.73, 6.91], [1.53, 5.86, 9.44], [8.03, 3.07, 7.42], [3.87, 6.24, 4.03], [10.98, 6.16, 1.9], [2.63, 5.36, 1.46], [9.53, 9.55, 3.58], [5.78, 1.91, 2.4], [4.83, 7.67, 8.66], [7.19, 8.3, 3.73], [1.74, 9.95, 6.41], [11.07, 7.49, 7.17], [10.7, 3.56, 8.59], [11.04, 5.08, 6.92], [1.85, 3.1, 10.57], [2.43, 7.89, 0.85], [7.69, 5.16, 2.81], [10.19, 7.76, 10.08], [2.54, 3.36, 7.74], [8.23, 3.22, 1.55], [2.49, 6.55, 6.51], [5.93, 3.83, 5.49], [7.16, 9.72, 9.58], [6.28, 0.26, 4.02], [3.75, 1.02, 2.02], [4.42, 8.51, 5.67], [0.76, 2.2, 5.68], [7.89, 7.02, 9.7], [5.72, 2.66, 7.82], [5.01, 3.93, 9.65], [7.41, 9.92, 1.38], [8.11, 7.68, 0.93], [9.09, 3.85, 4.41], [10.2, 1.91, 10.16], [4.62, 6.14, 10.34], [11.04, 4.17, 0.71], [1.66, 7.7, 4.02], [3.57, 2.67, 5.59], [4.54, 9.78, 11.02], [1.28, 10.77, 3.54], [4.39, 1.5, 10.15], [5.29, 6.81, 1.45], [8.76, 0.88, 7.57], [5.55, 4.12, 3.13], [1.63, 0.2, 0.47], [4.32, 9.3, 2.9]]}}, "density": {"method": "It's an input.", "g_per_cm3": 2.64}, "pressure": {"method": "The static pressure at that density, in r²SCAN+rVV10 by our DFT code.", "known_error": "It was within 1.5 GPa of VASP's in 19 films. It depends on the quench, and isn't a prediction of a deposited film's stress.", "gpa": -4.7}, "thermal_conductivity": {"method": "Calculated by the harmonic theory of Allen and Feldman, in r²SCAN+rVV10 without spin, by our plane-wave PAW DFT code. That relaxed the cell's atoms again at its volume, to 0.003 eV/Å, and found its force constants by perturbation theory, at 500 eV and the k-point (¼, ¼, ¼). They were interpolated to 4×4×4 wavevectors. The long-ranged forces of the Born charges are left out in this cell, where the filled and empty levels at that k-point, which may be a defect's, lie within 0.5 eV, and the levels there are smeared by 0.05 eV. A mode's diffusivity sums its couplings to the others by the heat flux, and we gave that sum's delta function a Gaussian's standard deviation of 1.5 meV, which is four spacings of the lower half of the modes. The modes have Bose–Einstein statistics, and the structure is frozen at every temperature. Anharmonicity, the long free paths of sound waves, any electrons' heat and a film's interfaces are left out.", "known_error": "It failed its check, and can read far too low. For 17 films of silicon nitride, silicon and carbon at room temperature, it gave a median 0.7 of the measured value, and 0.4 to 1.0 for eight in ten. It told them apart no better than one constant does. Hydrogenated silicon came out at a third of the measured value, and a bulk diamond-like carbon at under a tenth. Three carbon films read 0.8 to 1.5 at room temperature, and 0.4 to 0.9 at 100 K.", "cautions": ["Some of these results are doubtful; see the notes after them."], "at_300_k_w_per_m_k": 1.02, "along_x_y_and_z_at_300_k_w_per_m_k": [0.933, 1.06, 1.09], "by_temperature_w_per_m_k": {"100 K": 0.455, "150 K": 0.693, "200 K": 0.851, "250 K": 0.955, "300 K": 1.02, "400 K": 1.11, "500 K": 1.15, "600 K": 1.18}, "notes_on_the_results": {"cautions": ["In this cell, halving or doubling the Gaussian changes the value at 100 K by 18%."]}}, "notes_on_the_results": {"remarks": ["1 of the 6 melts ended with crystallites or stacked layers, and is left out."]}, "run_times": ["r²SCAN+rVV10 relaxation, perturbation theory and Allen–Feldman sums in our DFT code (100 atoms): 461 s on 16 vCPUs (AMD EPYC)."]}